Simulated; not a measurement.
{"formula": "CrV5O12", "space_group": "C2", "property": "magnetocrystalline anisotropy and orbital moments", "method": {"name": "r²SCAN with spin–orbit coupling, by second variation with a local stand-in for r²SCAN's exchange–correlation kernel in the spins' response", "program": "dft", "known_error": "Our tests hardly cover such a crystal, and so don't give its error."}, "notes": ["Orbital moments are means over a site's atoms, within atomic spheres, in second variation, and positive where parallel to the atom's spin.", "The finest k-mesh has 600 points, with 133 empty bands and a smearing of 0.05 eV.", "The anisotropy is for 0 K, and includes the dipolar energy. We haven't tested the orbital moments against measurements.", "An element's sites are numbered as they come in the structure.", "The remaining notes are on the crystal's structure and ground state.", "In our tests on oxides, the gap in r²SCAN with a U missed measured ones by 0.5 eV on average, and was about as often too wide as too narrow.", "r²SCAN+U can choose the wrong magnetic order, or give one to a crystal that really has none."], "caution": "Some of these results are doubtful; see the notes after them.", "structure": {"cell": {"a": 10.219, "b": 8.973, "c": 5.443, "beta": 110.25}, "sites": [["Cr", "2a", 0, 0.0005, 0], ["V", "2b", 0, 0.1624, 0.5], ["V", "4c", 0.208, 0.679, 0.0279], ["V", "4c", 0.2185, 0.4689, 0.5635], ["O", "4c", 0.098, 0.0096, 0.3818], ["O", "4c", 0.113, 0.1573, 0.8954], ["O", "4c", 0.1307, 0.3087, 0.4647], ["O", "4c", 0.1368, 0.6076, 0.721], ["O", "4c", 0.1585, 0.5757, 0.2379], ["O", "4c", 0.1641, 0.8668, 0.0492]], "relaxed_in": "r²SCAN+U (U = 1 eV on Cr and 1 eV on V)", "starting_structure": "a calculated one from the Alexandria database"}, "values": {"anisotropy_constant_MJ_per_m3": 0.057, "anisotropy_energy_meV_per_magnetic_atom": 0.021, "easy_axis": "[1 0 −3]", "hard_axis": "[203]", "direction_is_clear_of_the_known_error": false, "spin_magnetisation_T": 0.35, "orbital_moments_μB": {"spins along [1 0 −3]": {"Cr": -0.029, "V1": -0.03, "V2": -0.005, "V3": -0.013}, "spins along b": {"Cr": -0.029, "V1": -0.033, "V2": -0.003, "V3": -0.021}}}, "ground_state": {"method": "r²SCAN+U", "program": "dft", "energy_above_hull_meV_per_atom": 59, "magnetic_order": "ferromagnetic"}, "notes_on_the_results": {"notes": ["These values may be far off, even in sign, since it is an insulator whose V has 2 of one spin's d orbitals, and none of the other's, over 80% full.", "Spin–orbit coupling is added to the collinear state by second variation. In r²SCAN the spin moments within atomic spheres are Cr 2.41, V1 1.30, V2 0.16, V3 0.80, O1 −0.04, O3 −0.11 μB. This calculation leaves out the U, so its moments and gap differ from the ground state's. The magnetic atoms are taken to be those of Cr, V1 and V3. Without spin–orbit coupling, and on a rough k-mesh, the gap is about 0.5 eV.", "The easiest direction comes out as [1 0 −3]. Spins along b cost 0.0208 meV per magnetic atom more, and along [203], the hardest, 0.0244. The barrier between the first two is K = 0.057 MJ/m³, to within about 0.005 from the k-points and their smearing. K is less than semilocal functionals usually miss by in an insulator, so which direction is easier isn't settled.", "In meV per magnetic atom, the energy along b less that along [1 0 −3] is made of +0.0154 from spin–orbit coupling in second variation and +0.0054 from the dipolar fields of every atom's moment, an anion's too (without a sample's shape). Half the change in each element's spin–orbit energy is Cr −0.0047, V +0.0201, O +0.0001. That splits what two elements cause together equally between them, and would add up to the first part if second order were exact.", "The anisotropy field 2|K|/M would be 0.41 T and the hardness 0.77, but no field, magnetic hardness or energy product is given as a value, since K's sign isn't settled.", "The DFT code's own check of how the spins respond is poor here, so second variation may be far off a self-consistent result."]}, "run_times": {"this_property": ["r²SCAN single point with force-theorem magnetic anisotropy, 3 runs (18 atoms, spin-polarised): from 46 s (45 k-points) to 3.4 min (75 k-points, 600-point k-mesh for the non-self-consistent bands) on 16 vCPUs (AMD EPYC), summing to 5.2 min.", "pymatgen, Ewald sums of magnetic dipoles: 1 s on 4 vCPUs (Intel Xeon).", "Together these used 83 vCPU-minutes."]}}